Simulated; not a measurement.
{"formula": "SrSnO3", "space_group": "Cmcm", "property": "point defect", "of": {"defect": "interstitial Sn"}, "method": {"name": "HSE06 supercell at one k-point, with the atoms held where r²SCAN left them after a search in PBEsol, and corrected for its size", "program": "VASP 6.6.1, with our DFT code for the band gap and the permittivities, and pydefect 0.10.1 for the correction"}, "notes": ["Charges from +4 to 0 were calculated, in a supercell of 50 atoms whose images lie 9.5 Å apart. There, at one mean-value k-point, away from Γ, VASP relaxed 19 defect structures with PBEsol, and then, with r²SCAN, the best at each charge that the defect held. A relaxation stops, often at its first step in the second functional, once it is predicted to gain under 4 meV more in the first or 8 meV in the second, and that gain is counted. One that runs out of steps may have up to 50 meV left. The size correction (after Kumagai and Oba) uses a static permittivity of 11.0 to 13.3 by axis.", "Only its likeliest places were calculated, so a lower one may have been missed. Only the nearest neighbours are listed, so longer bonds may be left out.", "The remaining notes are on the crystal's structure and ground state.", "The gap in r²SCAN is typically 20 to 30% too narrow, by our tests."], "caution": "Some of these results are doubtful; see the notes after them.", "values": {"host_band_gap_eV": 4.13, "stable_charges": [4, 2, 0], "further_charges_may_be_stable": true, "transition_levels": [{"charges": "+4/+2", "above_valence_band_eV": 1.78, "below_conduction_band_eV": 2.35}, {"charges": "+2/0", "above_valence_band_eV": 3.92, "below_conduction_band_eV": 0.21}]}, "structure": {"cell": {"a": 3.187, "b": 10.78, "c": 7.706}, "sites": [["Sr", "4c", 0, 0.2562, 0.25], ["Sn", "4a", 0, 0, 0], ["O", "4c", 0, 0.9337, 0.25], ["O", "8f", 0, 0.3748, 0.5489]], "relaxed_in": "r²SCAN", "starting_structure": "a calculated one from the Alexandria database"}, "ground_state": {"method": "r²SCAN", "program": "our DFT code", "energy_above_hull_meV_per_atom": 68, "magnetic_order": "none"}, "notes_on_the_results": {"notes": ["VASP then ran HSE06 on five of the defect's structures and on the perfect cell, with the atoms held. Those are the states that were stable in r²SCAN or might become so, and the hybrid hasn't tested any other charge. The valence-band top is the perfect cell's highest level, moved by r²SCAN's step from its k-point to the true top, and the gap of 4.1 eV is HSE06's by our DFT code. These values leave out spin–orbit coupling, which hardly changes the ground state's gap.", "As the Fermi level rises through the gap, the defect's charge goes from +4 to +2, then 0. (+4/+2) lies 1.78 eV above the valence-band top and 2.35 eV below the conduction-band bottom. It takes more than one electron at once (negative U), and there the charge +3 lies 0.50 eV higher. (+2/0) lies 3.92 eV above the valence-band top and 0.21 eV below the conduction-band bottom. It takes more than one electron at once, but there the charge +1 lies 0.08 eV higher by a hydrogen-like estimate, so near that a negative U isn't shown. No negative state was found to be stable in the gap.", "Counting from the valence-band top, the study from r²SCAN's energies, in the same gap, has (+4/+2) at 1.86 eV; (+2/0) at 3.92 eV.", "At a charge of +2, it has 5 O at 1.98 to 2.18 Å. At a charge of 0, it has 5 O at 2.04 to 2.29 Å. At a charge of +4, it has 6 O at 1.93 to 2.23 Å.", "At a charge of +3, HSE06 leaves a force of 0.8 eV/Å, net of any in the perfect cell, on an atom of a localised state that misses being stable by 0.50 eV, so that state might gain up to some tenths of an eV by relaxing.", "No run was made at a negative charge, since the search stops where PBEsol shows no level of the defect's own for more electrons, so such a state isn't ruled out.", "HSE06 often makes so wide a gap too narrow, by a few tenths of an eV or, in the widest, by over 2 eV, so levels may lie further from one edge or both than is given, and one just inside the true gap may be missed.", "The remaining notes are on the crystal's structure and ground state.", "The crystal lies 68 meV per atom above another structure of this formula, a measured one (COD 9014162) in space group Pnma."], "on_the_method": {"known_error": "This sort of defect wasn't checked systematically, but donors' levels deeper than 0.1 eV were 0.3 eV from measured ones on average, and anion vacancies' 0.5 eV."}}, "run_times": {"this_property": ["Our DFT code, r²SCAN single point (10 atoms, 80 k-points): 4 s on 4 vCPUs (AMD EPYC).", "Our DFT code, HSE06 single point with band energies (10 atoms, 48 k-points, bands at 1 k-point): 31 s on 16 vCPUs (Intel Xeon).", "Our DFT code, r²SCAN single point with band energies (10 atoms, 144 k-points, bands at 4 k-points): 9 s on 4 vCPUs (Intel Xeon).", "Our DFT code, r²SCAN DFPT Γ-point phonons, permittivity and Born charges with their ground state (10 atoms, 80 k-points, further k-points of its own for the field's response): 31 s on 16 vCPUs (Intel Xeon).", "pydefect, finite-size charge corrections, 22 runs: 1 to 2 s each on 4 vCPUs (AMD EPYC), summing to 39 s.", "Its runs, timed or not, include those on the perfect crystal, and the semilocal search for the defect's structures."]}}